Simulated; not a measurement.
{"formula": "ZrPt3", "space_group": "Pm-3m", "property": "electric field gradients and quadrupole couplings", "method": {"name": "r²SCAN", "program": "dft", "known_error": "These runs use's own PAW data, which differ from the ground state's."}, "notes": ["The gradients are for atoms at rest. Vzz is the tensor's principal value of largest size.", "Spin–orbit coupling is left out, which can move the gradients at and beside Pt. In our tests it moved some heavy elements' by next to nothing, and Bi's in Bi₂Se₃ by over half.", "We haven't compared a gradient at Pt with measurement, so the known error doesn't cover it.", "The remaining notes are on the crystal's structure and ground state.", "A real form can lie above another if it is made at high pressure or temperature. DFT can also misrank two forms, as r²SCAN puts rutile above anatase, and hcp Co above bcc."], "caution": "The crystal's structure or ground state is in some doubt; see the notes after the results.", "values": {"sites": {"Zr": {"Vzz_1e21_V_per_m2": 0.0}, "Pt": {"Vzz_1e21_V_per_m2": -9.64, "asymmetry": 0.0, "Vzz_axis": "along ⟨100⟩"}}}, "structure": {"cell": {"a": 4.022}, "sites": [["Zr", "1a", 0, 0, 0], ["Pt", "3c", 0, 0.5, 0.5]], "relaxed_in": "r²SCAN", "starting_structure": "a measured one from the Crystallography Open Database"}, "ground_state": {"method": "r²SCAN", "program": "dft", "energy_above_hull_meV_per_atom": 14, "magnetic_order": "none"}, "notes_on_the_results": {"notes": ["Among the atoms of Pt, Vzz lies along 3 different directions.", "By Löwdin's projections in the DFT code, Pt's d orbitals hold 8.98 electrons, and dxy + dx²−y² − (dxz + dyz)/2 − dz² is −0.02, with z along the axis of Vzz. These counts move charge from anions to cations, so they compare only between sites with like neighbours, and to about 0.03 electron. A positive imbalance makes Vzz more positive, but uneven p orbitals, which aren't counted, often outweigh it.", "The gradient at Pt is what is left of large parts that cancel.", "The remaining notes are on the crystal's structure and ground state.", "The crystal lies 14 meV per atom above another structure of this formula, one from the Materials Project in space group P6_3/mmc."]}, "run_times": {"this_property": ["r²SCAN single point with electric field gradients (4 atoms, 16,384 k-points): 46 s on 4 vCPUs (Intel Xeon).", "r²SCAN single point with electric field gradients on a coarser k-mesh as a check (4 atoms, 6,912 k-points): 12 s on 4 vCPUs (Intel Xeon).", "r²SCAN single point (4 atoms, 3,456 k-points): 8 s on 4 vCPUs (AMD EPYC).", "Together these used 4.4 vCPU-minutes."]}}